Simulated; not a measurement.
{"formula": "Sc4C3", "space_group": "I-43d", "property": "point defect", "of": {"defect": "Al on C's site"}, "method": {"name": "HSE06 supercell at one k-point, with the atoms held where r²SCAN left them after a search in PBEsol, and corrected for its size", "program": "VASP 6.6.1, with our DFT code for the band gap and the permittivities, our DFT code for the step to the valence-band top, and pydefect 0.10.1 for the correction", "known_error": "Only two deep acceptors' levels were checked, which were 0.06 and 0.13 eV deeper than measured. Any check of this hybrid's levels against measurement, here or in the notes, used r²SCAN's step from the supercell's highest filled level to the valence-band top. None was repeated with the hybrid's own step, which is used here. That step is calculated in our DFT code, and is taken to be the same in VASP."}, "notes": ["Each charge's spin was chosen in PBEsol, at a k-point that splits degenerate levels, so a higher one may be the true one. Only the nearest neighbours are listed, so longer bonds may be left out.", "The remaining notes are on the crystal's structure and ground state.", "In an intermetallic compound, boride, carbide or silicide of a transition metal, the gap in r²SCAN can be too wide as well as too narrow."], "caution": "Some of these results are doubtful; see the notes after them.", "values": {"host_band_gap_eV": 1.01, "stable_charges": [1, 0, -1], "transition_levels": [{"charges": "+1/0", "above_valence_band_eV": 0.03, "below_conduction_band_eV": 0.98}, {"charges": "0/-1", "above_valence_band_eV": 0.17, "below_conduction_band_eV": 0.84}]}, "structure": {"cell": {"a": 7.203}, "sites": [["Sc", "16c", 0.0491, 0.0491, 0.0491], ["C", "12a", 0.375, 0, 0.25]], "relaxed_in": "r²SCAN", "starting_structure": "a calculated one from the Materials Project"}, "ground_state": {"method": "r²SCAN", "program": "our DFT code", "energy_above_hull_meV_per_atom": 0, "magnetic_order": "none"}, "notes_on_the_results": {"notes": ["Charges from +3 to −1 were calculated, in a supercell of 56 atoms whose images lie 10.2 Å apart. There, at one mean-value k-point, away from Γ, VASP relaxed 15 defect structures with PBEsol, and then, with r²SCAN, the best at each charge that the defect held. A relaxation stops, often at its first step in the second functional, once it is predicted to gain under 4 meV more in the first or 8 meV in the second, and that gain is counted. One that runs out of steps may have up to 50 meV left. The size correction (after Kumagai and Oba) uses a static permittivity of 52.", "VASP then ran HSE06 on five of the defect's structures and on the perfect cell, with the atoms held. Those are the states that were stable in r²SCAN or might become so, and the hybrid hasn't tested any other charge. The valence-band top is the perfect cell's highest level, moved by HSE06's own step from its k-point to the true top, and the gap of 1.0 eV is HSE06's by our DFT code. The step from the perfect cell's highest filled level to the valence-band top is 0.75 eV, by two HSE06 runs in our DFT code on r²SCAN's structures: the perfect supercell at its one k-point, and the crystal's own cell on a k-mesh. Having only one k-point shifts that level, usually downwards through the exact exchange, and counting the step from it cancels that error.", "As the Fermi level rises through the gap, the defect's charge goes from +1 to 0, then −1. (+1/0) lies 0.03 eV above the valence-band top and 0.98 eV below the conduction-band bottom. (0/−1) lies 0.17 eV above the valence-band top and 0.84 eV below the conduction-band bottom.", "Counting from the valence-band top, the study from r²SCAN's energies, in the same gap, has (0/−1) at 0.11 eV.", "At a charge of −1, it has 8 Sc at 2.51 to 2.81 Å, where C had 8 Sc at 2.25 to 2.78 Å. At a charge of 0, with one unpaired electron and 63% of the atoms' spin on one Al and four Sc, it has 8 Sc at 2.53 to 2.83 Å, where C had 8 Sc at 2.25 to 2.78 Å. At a charge of +1, with two unpaired electrons and 63% of the atoms' spin on one Al and four Sc, it has 8 Sc at 2.55 to 2.83 Å, where C had 8 Sc at 2.25 to 2.78 Å.", "The charge 0 is stable by only 0.07 eV, which is within this method's error, so it may not be stable at all. The level (+1/0) lies so near the valence-band top that the charge +1 may not be stable."]}, "run_times": {"this_property": ["Our DFT code, r²SCAN single point (14 atoms, 4×4×4 k-mesh): 8 s on 4 vCPUs (AMD EPYC).", "Our DFT code, HSE06 single point with band energies (14 atoms, 5×5×5 k-mesh, bands at 2 k-points): 63 s on 16 vCPUs (AMD EPYC).", "Our DFT code, r²SCAN single point with band energies (14 atoms, 5×5×5 k-mesh, bands at 4 k-points): 8 s on 4 vCPUs (AMD EPYC).", "Our DFT code, r²SCAN DFPT Γ-point phonons, permittivity and Born charges with their ground state (14 atoms, 6×6×6 k-mesh, 10×10×10 k-mesh for the density and further k-points of its own for the field's response): 57 s on 16 vCPUs (AMD EPYC).", "pydefect, finite-size charge corrections, 21 runs: 2 to 3 s each on 4 vCPUs, summing to 44 s.", "Our DFT code, HSE06 single point of the perfect supercell for the step to the valence-band top (56 atoms, 1 k-point): 72 s on 16 vCPUs (Intel Xeon).", "Our DFT code, HSE06 single point with band edges for the step to the valence-band top (14 atoms, 125 k-points): 17 s on 16 vCPUs (Intel Xeon).", "Its runs, timed or not, include those on the perfect crystal, and the semilocal search for the defect's structures."]}}